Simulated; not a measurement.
{"formula": "CaPdF4", "space_group": "I-4m2", "property": "effective masses", "method": {"name": "r²SCAN without spin–orbit coupling or phonons, as the bare bands' conductivity masses, averaged over each edge's carriers at 300 K", "program": "The DFT code and BoltzTraP2 26.3.1"}, "notes": ["A carrier's mass is the harmonic mean over directions.", "The distance to the next band is the least at one k-point, among the states within 0.1 eV of the edge.", "Coordinates of k are in the reciprocal axes of the conventional cell.", "The remaining notes are on the crystal's structure and ground state.", "In our tests on compounds of Rh, Ir, Pd, Pt or Au with oxygen or a halogen, the gap in r²SCAN was typically 30 to 50% narrower than HSE06's, which may itself be too wide."], "caution": "Some of these results are doubtful; see the notes after them.", "values": {"electron_mass_mₑ": 2.2, "electron_masses_by_direction_mₑ": {"in the ab plane": 1.6, "along c": 8.4}, "electron_density_of_states_mass_mₑ": 3.8, "effective_density_of_conduction_states_at_300_K_per_cm3": 1.9e+20, "conduction_bottom_at": "zone-boundary point k = (0.5, 0.5, 0.5)", "distance_to_the_next_conduction_band_eV": 4.73, "hole_mass_mₑ": 5.4, "hole_masses_by_direction_mₑ": {"in the ab plane": 6.0, "along c": 4.4}, "hole_density_of_states_mass_mₑ": 14, "effective_density_of_valence_states_at_300_K_per_cm3": 1.4e+21, "valence_top_at": "zone-boundary point k = (0.5, 0, 0.5)", "distance_to_the_next_valence_band_eV": 0.19}, "structure": {"cell": {"a": 5.649, "c": 5.467}, "sites": [["Ca", "2a", 0, 0, 0], ["Pd", "2c", 0, 0.5, 0.25], ["F", "8h", 0.2457, 0.7457, 0.25]], "relaxed_in": "r²SCAN", "starting_structure": "a calculated one from the Alexandria database"}, "ground_state": {"method": "r²SCAN", "program": "dft", "energy_above_hull_meV_per_atom": 131, "magnetic_order": "none"}, "notes_on_the_results": {"notes": ["HSE06 puts the valence top at Γ, so the holes' masses may differ from these.", "The gap of these bands, 2.15 eV, is well under HSE06's with spin–orbit coupling, 3.96, so their edges may be other states than the real ones, or have other shapes.", "The remaining notes are on the crystal's structure and ground state.", "Another structure of this formula, one from the Materials Project in space group I4/mcm, lies 123 meV per atom below the crystal."], "on_the_method": {"known_error": "We have no test on bands as narrow as its holes', whose masses depend strongly on the functional, and whose real carriers often hop as small polarons."}}, "run_times": {"this_property": ["r²SCAN single point with band energies, 5 runs (6 atoms, 5×5×5 k-mesh): from 7 s (bands at 66 k-points) to 16 s (bands at 320 k-points) on 4 vCPUs (AMD EPYC), summing to 57 s.", "BoltzTraP2, band interpolation and Boltzmann transport (6 atoms, 5 bands, 374 irreducible k-points): 9 s on 4 vCPUs (AMD EPYC).", "Together these used 4.4 vCPU-minutes."]}}